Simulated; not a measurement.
{"formula": "C15H8O4", "space_group": "P-1", "property": "orbital make-up of the electronic states", "method": {"name": "r²SCAN+rVV10, with Löwdin's projections of the states", "program": "our DFT code", "known_error": "In our tests on 61 crystals, our DFT code and VASP agreed within 0.05 eV on a centre and 1 point on a share nine times in ten, but another choice of orbitals often changes a share by 10 to 60% of itself, and typically moves a centre by 0.1 eV, or by 0.3 for an early metal's d and 0.7 for a metal's p."}, "notes": ["Our DFT code projects the states on free atoms' orbitals, made orthogonal by Löwdin's method, and our own script averages over energy, so counts and shares are approximate.", "A shell's centre is the mean energy of the middle 80% of its filled states, over all its element's atoms, and its marks are the means around their 10% and 90% points. Its count includes its share of the bonds, so a formally empty shell has one too.", "What a shell has below the lowest energy that is counted, as in the 2s bands of N, O and F, is left out, so its count can be short.", "Energies are from the valence-band top, and states are counted down to −12 eV. A shell may have gaps between its marks, so its centre is a mean and needn't be a level. Weight in a distant band can pull a mark far out, and the centre too.", "The shares of the highest filled and the lowest empty state are means over any states that are degenerate with them. Those within 0.3 eV can differ, since a flatter band nearby can outweigh that state.", "The rest of the states lies in shells that aren't named, such as most elements' outer s, or in no orbital, as between the atoms."], "caution": "The crystal's structure or ground state is in some doubt; see the notes after the results.", "structure": {"cell": {"a": 6.743, "b": 8.01, "c": 10.67, "alpha": 86.38, "beta": 82.93, "gamma": 64.83}, "sites": [["C", "2i", 0.187, 0.36, 0.2967], ["C", "2i", 0.2145, 0.5135, 0.0918], ["C", "2i", 0.2156, 0.508, 0.2225], ["C", "2i", 0.2372, 0.6575, 0.8818], ["C", "2i", 0.2365, 0.6563, 0.0199], ["C", "2i", 0.243, 0.6482, 0.283], ["C", "2i", 0.2496, 0.8243, 0.679], ["C", "2i", 0.2548, 0.8156, 0.8096], ["C", "2i", 0.258, 0.7977, 0.0816], ["C", "2i", 0.2631, 0.7929, 0.2111], ["C", "2i", 0.2668, 0.9709, 0.6094], ["C", "2i", 0.2682, 0.9588, 0.0089], ["C", "2i", 0.2746, 0.9576, 0.8704], ["C", "2i", 0.2903, 0.11, 0.6698], ["C", "2i", 0.2928, 0.104, 0.7997], ["H", "2i", 0.1736, 0.2523, 0.2439], ["H", "2i", 0.1969, 0.4041, 0.046], ["H", "2i", 0.2326, 0.7151, 0.6331], ["H", "2i", 0.2184, 0.538, 0.4404], ["H", "2i", 0.2607, 0.978, 0.5081], ["H", "2i", 0.279, 0.9028, 0.2568], ["H", "2i", 0.3025, 0.2244, 0.615], ["H", "2i", 0.3043, 0.2144, 0.8474], ["O", "2i", 0.1794, 0.3519, 0.4129], ["O", "2i", 0.2256, 0.5313, 0.8279], ["O", "2i", 0.2472, 0.6457, 0.4072], ["O", "2i", 0.2642, 0.0904, 0.0637]], "relaxed_in": "r²SCAN+rVV10", "starting_structure": "a measured one from the Crystallography Open Database"}, "values": {"filled_shells": {"C 2p": {"electrons_per_atom": 2.6, "centre_eV": -4.88, "lower_mark_eV": -9.5, "upper_mark_eV": -0.9}, "H 1s": {"electrons_per_atom": 0.7, "centre_eV": -5.84, "lower_mark_eV": -10.0, "upper_mark_eV": -2.7}, "O 2p": {"electrons_per_atom": 4.6, "centre_eV": -3.71, "lower_mark_eV": -7.5, "upper_mark_eV": -0.5}}, "shares_within_0.3_eV_of_the_valence_band_top_percent": {"C 2p": 70, "O 2p": 29, "the rest": 1}, "shares_within_0.3_eV_of_the_conduction_band_bottom_percent": {"C 2p": 69, "O 2p": 29, "the rest": 2}, "shares_of_the_highest_filled_state_percent": {"C 2p": 73, "O 2p": 26, "the rest": 1}, "shares_of_the_lowest_empty_state_percent": {"C 2p": 69, "O 2p": 29, "the rest": 2}}, "ground_state": {"method": "r²SCAN+rVV10", "program": "our DFT code", "energy_above_hull_meV_per_atom": 247, "magnetic_order": "none"}, "notes_on_the_results": {"notes": ["The remaining notes are on the crystal's structure and ground state.", "In our tests on crystals of molecules, so narrow a gap in r²SCAN+rVV10 was typically 25 to 40% narrower than HSE06's, which may itself be too narrow."]}, "run_times": {"this_property": ["Our DFT code, r²SCAN+rVV10 single point with density of states (54 atoms, 48 k-points, 432-point k-mesh for the density of states): 2.3 min on 16 vCPUs (AMD EPYC)."]}}